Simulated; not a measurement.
{"formula": "GaAlAs2", "space_group": "I-42d", "property": "point defect", "of": {"defect": "interstitial As"}, "method": {"name": "r²SCAN supercell at one k-point, searched from several starting structures in PBEsol, corrected for its size, and set against HSE06's band edges", "program": "VASP 6.6.1, with our DFT code for the band edges and the permittivity, and pydefect 0.10.1 for the correction", "known_error": "This sort of defect wasn't checked systematically, but donors' levels deeper than 0.1 eV were 0.4 eV from measured ones on average, and anion vacancies' 0.6 eV, and localised holes were up to 0.8 eV too deep; formation energies were 0.5 eV off for Schottky and Frenkel pairs, nearly all in halides, and a like calculation of neutral oxygen vacancies was 0.8 eV off."}, "notes": ["The remaining notes are on the crystal's structure and ground state.", "The gap in r²SCAN is typically 20 to 30% too narrow, by our tests."], "caution": "Some of these results are doubtful; see the notes after them.", "values": {"host_band_gap_eV": 2.08, "stable_charges": [1, 0, -1], "transition_levels": [{"charges": "+1/0", "above_valence_band_eV": 0.79, "below_conduction_band_eV": 1.29}, {"charges": "0/-1", "above_valence_band_eV": 0.86, "below_conduction_band_eV": 1.21, "kind": "hole localised at the defect"}], "formation_energy_with_fermi_level_at_valence_band_top_eV": {"+3": 2.88, "+2": 2.97, "+1": 2.66, "0": 3.45, "-1": 4.31}, "formation_energy_with_fermi_level_in_mid_gap_eV": 3.27, "growth_for_these_energies": {"favours_the_defect": "most", "chemical_potentials_from_elements_at_0_K_eV": {"As": 0.0}, "in_equilibrium_with": ["elemental As"]}, "opposite_growth": {"chemical_potentials_from_elements_at_0_K_eV": {"As": -0.91}, "in_equilibrium_with": ["elemental Ga", "solid GaAs from the Materials Project"], "adds_to_formation_energy_eV": 0.91}, "unpaired_electrons": {"+1": 0, "0": 1, "-1": 0}}, "structure": {"cell": {"a": 5.672, "c": 11.349}, "sites": [["Ga", "4a", 0, 0, 0], ["Al", "4b", 0, 0, 0.5], ["As", "8d", 0.2501, 0.25, 0.125]], "relaxed_in": "r²SCAN", "starting_structure": "a calculated one from the Alexandria database"}, "ground_state": {"method": "r²SCAN", "program": "our DFT code", "energy_above_hull_meV_per_atom": 4, "magnetic_order": "none"}, "notes_on_the_results": {"notes": ["Charges from +3 to −3 were calculated, in a supercell of 48 atoms whose images lie 10.6 Å apart. There, at one mean-value k-point, away from Γ, VASP relaxed 24 defect structures with PBEsol, and then, with r²SCAN, the best at each charge that the defect held. A relaxation stops, often at its first step in the second functional, once it is predicted to gain under 4 meV more in the first or 8 meV in the second, and that gain is counted. One that runs out of steps may have up to 50 meV left. The size correction (after Kumagai and Oba) uses a static permittivity of 11.7.", "Aligned by the mean electrostatic potential, HSE06's valence-band top lies 0.20 eV below r²SCAN's, and its conduction-band bottom 0.09 eV above r²SCAN's, whose gap is 1.79 eV with the supercell's settings. Unless it is said below, a deep level stays put while those edges move, so its depth changes by that edge's shift.", "At the level (0/−1) the hole is localised on and around one As (one with 2 Al and 1 Ga neighbours). Its energy is taken from the orbital that it empties, in the distorted cell with that orbital filled, since r²SCAN would spread it out, and moves with the valence-band top from r²SCAN to HSE06. In our tests holes that spread this far over their neighbours came out 0.2 to 0.3 eV too deep in a cell of the usual size.", "At a charge of −1, it has 1 Ga at 2.33 Å, 1 As at 2.46 Å and 2 Al at 2.50 Å, and one As atom has moved 1.4 Å away from it. At a charge of +1, it has 1 Ga at 2.30 Å and 2 As at 2.44 Å, and one Ga atom has moved 1.0 Å away from it. At a charge of 0 the defect has the localised hole. 29% of its orbital is on one As, with 26% on another As nearby. The first As's bond to Ga, of 2.33 Å, lengthens by 0.03 Å, and its 2 bonds to Al, of 2.50 Å, lengthen by 0.09 Å.", "At a charge of +3 it or the atoms near it can rearrange, but the best such structure that was found misses being stable by 0.21 eV where it comes nearest: it has 2 Ga at 2.66 to 2.72 Å, 2 Al at 2.70 Å and 6 As at 2.72 to 2.93 Å.", "These energies put the crystal 4 meV per atom above its competing phases of other formulas, which is within the functional's error, so it is taken as level with them, which narrows the chemical potentials' range or fixes them.", "The following capture's numbers are only for information, and aren't settled, since the carrier is loosely trapped, and in GaN such a one's emission came out 0.8 eV too low. At a charge of 0 the defect can capture an electron from the conduction-band bottom, which frees 1.21 eV. The atoms then move, by 1.7 amu^½ Å in mass-weighted distance, and give 0.19 eV to phonons, so the emission peaks at 1.02 eV. Of that relaxation, 0.04 eV is the correction for the cell's size, mostly for the ions' polarisation beyond it. The motion and its forces are only those within the cell. By the forces that set off that motion, the phonons' mean energy is 32 meV, and so the Huang–Rhys factor is 6.2. That makes the band 0.18 eV wide at half its height in the cold, and 0.25 eV at 300 K. The two states' parabolas cross 1.3 eV up, which is the classical barrier to capture without light. Any error in HSE06's gap passes into these energies.", "With the Fermi level at the valence-band top, the formation energy is 10.34 eV at a charge of −3. By these runs that charge is never stable, and in a larger cell the defect may not keep it.", "The size correction reaches 1.8 eV, so the energy at a charge of +3 is less sure. The charge 0 is stable by only 0.04 eV, which is within this method's error, so it may not be stable at all. Only its likeliest places were calculated, so a lower one may have been missed. Only the nearest neighbours are listed, so longer bonds may be left out.", "Another form of this crystal is 1 meV per atom lower, so this one may be unstable to a distortion that this supercell can't hold."]}, "run_times": {"this_property": ["Our DFT code, r²SCAN single point (8 atoms, 75 k-points): 6 s on 4 vCPUs (AMD EPYC).", "Our DFT code, HSE06 single point with band energies (8 atoms, 75 k-points, bands at 3 k-points): 44 s on 16 vCPUs (AMD EPYC).", "Our DFT code, r²SCAN single point with band energies (8 atoms, 5×5×5 k-mesh, bands at 4 k-points): 7 s on 4 vCPUs (AMD EPYC).", "Our DFT code, r²SCAN DFPT Γ-point phonons, permittivity and Born charges with their ground state (8 atoms, 75 k-points, 7×7×7 k-mesh for the density and further k-points of its own for the field's response): 45 s on 16 vCPUs (AMD EPYC).", "pydefect, finite-size charge corrections, 30 runs: 2 to 3 s each on 4 vCPUs (AMD EPYC), summing to 65 s.", "Its runs, timed or not, include those on the perfect crystal, and any on an element, but not those behind its hull of competing phases."]}}